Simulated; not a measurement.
{"series": "Single impacts of Ar at 50 eV on hydroxylated monoclinic HfO₂(-111), with 2.3 terminal OH and 2.3 bridging OH per nm², along the normal", "what_changes": "the aim", "about": "These values are gathered from the members' own records, and the series may have further members that aren't given here. A pair of members is compared in the methods that have both. The methods disagree on it if two put it in opposite orders, each by more than any stated margin, and it's otherwise too close to tell if one is within that margin. Signs are counted likewise. A percentage is null where the mean size is within the margin. Agreement between methods doesn't show that they're right.", "quantities": [{"quantity": "the projectile's greatest depth beneath the host's highest atom, in Å", "methods_and_checks": ["Each value is from one trajectory of a neutral atom into a slab at rest, by Born–Oppenheimer dynamics in VASP in the functional that is named. It hasn't been checked against measurements."], "members": [{"member": "a point 0.1 Å from the highest Hf atom", "note": "Its own record lists a doubt.", "r²SCAN": 0.41}, {"member": "point 1 of an evenly scattered sequence", "note": "Its own record lists a doubt.", "r²SCAN": 3.13}]}, {"quantity": "the greatest kinetic energy of any of the slab's atoms, in eV", "methods_and_checks": ["Each value is from one trajectory of a neutral atom into a slab at rest, by Born–Oppenheimer dynamics in VASP in the functional that is named. It hasn't been checked against measurements."], "members": [{"member": "a point 0.1 Å from the highest Hf atom", "note": "Its own record lists a doubt.", "r²SCAN": 24.97}, {"member": "point 1 of an evenly scattered sequence", "note": "Its own record lists a doubt.", "r²SCAN": 12.6}]}, {"quantity": "the potential energy at the step with the greatest force on the projectile, in eV", "methods_and_checks": ["Single points in VASP on structures from one r²SCAN trajectory for each member, counted from the slab at rest and the projectile far away. All the methods share those structures, and what an impact leaves is partly chance, so their agreement doesn't make a jump between members a trend. No such energy has been checked against a measurement."], "members": [{"member": "a point 0.1 Å from the highest Hf atom", "note": "Its own record lists a doubt.", "r²SCAN": 40.7, "r²SCAN+rVV10": 40.51, "PBEsol": 39.58, "RPBE": 41.57}, {"member": "point 1 of an evenly scattered sequence", "note": "Its own record lists a doubt.", "r²SCAN": 22.17, "r²SCAN+rVV10": 21.93, "PBEsol": 20.96, "RPBE": 23.02}], "agreement": {"margin": 0.2, "all methods": {"on_each_member's_sign": {"agree": 2, "disagree": 0}, "on_each_pair's_order": {"agree": 1, "disagree": 0}}, "r²SCAN+rVV10 against r²SCAN": {"on_each_member's_sign": {"agree": 2, "disagree": 0}, "on_each_pair's_order": {"agree": 1, "disagree": 0}, "mean_difference": -0.215, "mean_absolute_difference_as_percent_of_the_mean_size": 0.7, "mean_absolute_difference_in_changes_between_members_as_percent_of_their_mean_size": 0.3}, "PBEsol against r²SCAN": {"on_each_member's_sign": {"agree": 2, "disagree": 0}, "on_each_pair's_order": {"agree": 1, "disagree": 0}, "mean_difference": -1.17, "mean_absolute_difference_as_percent_of_the_mean_size": 3.7, "mean_absolute_difference_in_changes_between_members_as_percent_of_their_mean_size": 0.5}, "RPBE against r²SCAN": {"on_each_member's_sign": {"agree": 2, "disagree": 0}, "on_each_pair's_order": {"agree": 1, "disagree": 0}, "mean_difference": 0.86, "mean_absolute_difference_as_percent_of_the_mean_size": 2.7, "mean_absolute_difference_in_changes_between_members_as_percent_of_their_mean_size": 0.1}}}]}